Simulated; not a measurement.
{"formula": "C12H12GdNaO12", "space_group": "C222_1", "property": "orbital make-up of the electronic states", "method": {"name": "r²SCAN+rVV10, with Löwdin's projections of the states", "program": "our DFT code", "known_error": "In our tests on 61 crystals, our DFT code and VASP agreed within 0.05 eV on a centre and 1 point on a share nine times in ten, but another choice of orbitals often changes a share by 10 to 60% of itself, and typically moves a centre by 0.1 eV, or by 0.3 for an early metal's d and 0.7 for a metal's p."}, "notes": ["Our DFT code projects the states on free atoms' orbitals, made orthogonal by Löwdin's method, and our own script averages over energy, so counts and shares are approximate.", "A shell's centre is the mean energy of the middle 80% of its filled states, over all its element's atoms, and its marks are the means around their 10% and 90% points. Its count includes its share of the bonds, so a formally empty shell has one too.", "What a shell has below the lowest energy that is counted, as in the 2s bands of N, O and F, is left out, so its count can be short.", "r²SCAN puts Gd's filled 4f states about 3 eV too high, and its empty ones too low.", "Energies are from the valence-band top, and states are counted down to −12 eV. A shell may have gaps between its marks, so its centre is a mean and needn't be a level. Weight in a distant band can pull a mark far out, and the centre too.", "The shares of the highest filled and the lowest empty state are means over any states that are degenerate with them. Those within 0.3 eV can differ, since a flatter band nearby can outweigh that state.", "The rest of the states lies in shells that aren't named, such as most elements' outer s, or in no orbital, as between the atoms. Most metals' empty p shells aren't projected on, so their neighbours' counts and shares take in part of that weight.", "The d shell of Gd is wide enough to take in part of the neighbours' states, so its weight in the filled states can be too high.", "These states are calculated without spin–orbit coupling, which would split Gd 4f.", "The remaining notes are on the crystal's structure and ground state.", "The gap in r²SCAN+rVV10 is typically 20 to 30% too narrow, by our tests.", "r²SCAN+rVV10 can choose the wrong magnetic order, or give one to a crystal that really has none."], "caution": "The crystal's structure or ground state is in some doubt; see the notes after the results.", "values": {"filled_shells": {"Gd 5d": {"electrons_per_atom": 1.2, "centre_eV": -4.07, "lower_mark_eV": -7.9, "upper_mark_eV": -1.2}, "Gd 4f": {"electrons_per_atom": 7.1, "centre_eV": -2.66, "lower_mark_eV": -2.9, "upper_mark_eV": -2.2}, "H 1s": {"electrons_per_atom": 0.5, "centre_eV": -5.87, "lower_mark_eV": -9.1, "upper_mark_eV": -2.4}, "C 2p": {"electrons_per_atom": 2.4, "centre_eV": -4.93, "lower_mark_eV": -9.3, "upper_mark_eV": -0.8}, "O 2p": {"electrons_per_atom": 4.8, "centre_eV": -3.42, "lower_mark_eV": -7.5, "upper_mark_eV": -1.0}}, "shares_within_0.3_eV_of_the_valence_band_top_percent": {"C 2p": 97, "O 2p": 2}, "shares_within_0.3_eV_of_the_conduction_band_bottom_percent": {"C 2p": 73, "O 2p": 21, "H 1s": 1, "Gd 5d": 1, "the rest": 4}, "shares_of_the_highest_filled_state_percent": {"C 2p": 99, "O 2p": 1}, "shares_of_the_lowest_empty_state_percent": {"C 2p": 73, "O 2p": 20, "H 1s": 2, "Gd 5d": 1, "the rest": 4}, "other_spins_edge_below_the_valence_band_top_eV": 0.0, "other_spins_edge_above_the_conduction_band_bottom_eV": 0.0, "top_and_bottom_have_opposite_spins": false}, "structure": {"cell": {"a": 6.807, "b": 30.394, "c": 7.455}, "sites": [["Na", "4b", 0, 0.1405, 0.25], ["Gd", "4b", 0, 0.6949, 0.25], ["H", "8c", 0.1192, 0.104, 0.5963], ["H", "8c", 0.1121, 0.3488, 0.3784], ["H", "8c", 0.1083, 0.0992, 0.9116], ["H", "8c", 0.2225, 0.2899, 0.2281], ["H", "8c", 0.1858, 0.0502, 0.2387], ["H", "8c", 0.1858, 0.0316, 0.7648], ["C", "4b", 0, 0.4144, 0.25], ["C", "4b", 0, 0.4634, 0.25], ["C", "4b", 0, 0.5548, 0.25], ["C", "4b", 0, 0.6036, 0.25], ["C", "8c", 0.0915, 0.2857, 0.3114], ["C", "8c", 0.106, 0.2425, 0.4129], ["C", "8c", 0.1773, 0.4865, 0.2581], ["C", "8c", 0.1778, 0.468, 0.7434], ["O", "8c", 0.0093, 0.1009, 0.5149], ["O", "8c", 0.0403, 0.2416, 0.5693], ["O", "8c", 0.0789, 0.3202, 0.4394], ["O", "8c", 0.1596, 0.3942, 0.2816], ["O", "8c", 0.1616, 0.3755, 0.7506], ["O", "8c", 0.1795, 0.2098, 0.3331]], "relaxed_in": "r²SCAN+rVV10", "starting_structure": "a measured one from the Crystallography Open Database"}, "ground_state": {"method": "r²SCAN+rVV10", "program": "our DFT code", "energy_above_hull_meV_per_atom": 136, "magnetic_order": "ferromagnetic", "kind_of_order_is_decided_in_this_method": false}, "notes_on_the_results": {"notes": ["The remaining notes are on the crystal's structure and ground state.", "The magnetic order is undecided, since the lowest states are too close to rank with confidence."]}, "run_times": {"this_property": ["Our DFT code, r²SCAN+rVV10 single point with density of states (76 atoms, 4×4×4 k-mesh, 648-point k-mesh for the density of states, spin-polarised): 18 min on 16 vCPUs (AMD EPYC)."]}}